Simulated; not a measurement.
{"formula": "Mg8RuPt2", "space_group": "Immm", "property": "optical response and colour of a metal", "method": {"name": "r²SCAN", "program": "dft", "known_error": "In our tests on 21 metals, its reflectance near 633 nm missed the measured one by 4 percentage points in the median, but by 19 to 28 in copper, TiN and AuAl₂, and in an earlier test by 38 in VN."}, "notes": ["The spectrum is that of independent particles, without local fields or spin–orbit coupling. The free electrons' damping isn't calculated, but taken as 0.1 eV. The transitions between bands are smeared by 0.1 eV, and their lifetimes, which would smooth peaks and dips, are left out.", "A reflectance is a flat surface's at normal incidence, and the colour is that of its mirror reflection in daylight. They and ε are means over polarisations. The film is free-standing and has that mean ε, and the sunlight is AM1.5G. The sphere is far smaller than the wavelength, and a value for a range is a mean over photon energy.", "The lowest plasmon is taken as the first energy at which ε₁ rises through zero with an ε₂ under 2, or under 5 if that zero is sharp. The strongest peak of energy loss can lie far higher. Over 8 eV ε₁ often grazes zero, so the plasmon can be many eV wide, and another zero could have counted. Its energy hasn't been tested against measurement."], "values": {"unscreened_plasma_energy_of_free_electrons_eV": 4.6, "least_unscreened_plasma_energy_over_polarisations_eV": 3.46, "polarisation_of_plasmon_and_onset": "along a", "lowest_plasmon_eV": 12.92, "interband_onset_eV": null, "reflectance_percent": {"450 nm": 55, "550 nm": 60, "633 nm": 58, "650 nm": 59}, "permittivity_at_633_nm": {"ε1": -4.0, "ε2": 18}, "interband_ε2": {"0.5 eV": 59, "0.75 eV": 27, "1 eV": 24, "1.25 eV": 24, "1.5 eV": 25, "2 eV": 18, "3 eV": 12, "5 eV": 4.6}, "plasmonic_quality_−ε1/ε2_at_633_nm": 0.22, "colour_CIELAB": {"L*": 81, "a*": -3, "b*": 3, "C*": 4}, "sunlight_absorbed_by_an_opaque_piece_percent": 38, "daylight_through_a_10_nm_film_percent": 24, "width_of_hyperbolic_range_eV": 0.0, "absorption_of_a_small_sphere_in_water_um2_per_um3": {"400 to 700 nm": 18, "700 to 1350 nm": 5.4}, "mean_interband_ε2_from_800_to_2500_nm": 28}, "structure": {"cell": {"a": 4.382, "b": 7.354, "c": 12.159}, "sites": [["Mg", "4g", 0, 0.3097, 0], ["Mg", "4i", 0, 0, 0.1408], ["Mg", "8l", 0, 0.2174, 0.3456], ["Ru", "2b", 0, 0.5, 0.5], ["Pt", "4j", 0.5, 0, 0.3004]], "relaxed_in": "r²SCAN", "starting_structure": "a calculated one from the Alexandria database"}, "ground_state": {"method": "r²SCAN", "program": "dft", "energy_above_hull_meV_per_atom": 58, "magnetic_order": "none"}, "notes_on_the_results": {"notes": ["The free electrons' plasma energy is 4.60 eV (5.2 along a, 4.9 along b and 3.5 along c). The plasmon is given for light polarised along a, where the crystal conducts best. With the transitions between bands, the lowest plasmon lies at 12.92 eV, where that polarisation's ε₁ rises through zero and ε₂, with the free electrons' part, is 0.84.", "For light polarised along a, the ε₂ of the transitions between bands is already over 1 at 0.3 eV, the lowest energy that is looked at, so no onset is given. A clear window, in which it stays under 1 just above the plasmon, is looked for only where the plasmon lies under 5 eV.", "At 633 nm, by axis, ε is −11 + 15i along a, −0.78 + 17i along b and −0.48 + 22i along c. Depending on the polarisation, it reflects 67% along a, 52% along b and 56% along c, a contrast of 14 points by the unrounded values.", "The absorption of a small sphere of it in water has no strong, clear peak between 0.5 and 5 eV, but rises to 116 μm² per μm³ by 5 eV. The sphere's plasmon needs ε₁ near −3.5 and a small ε₂.", "From 0.94 eV to 1.77 eV, ε₁ is negative for one polarisation and positive for another, and that is the widest of several such stretches. But to count as hyperbolic it has to be larger in size than ε₂ in both, and no such range is 0.05 eV wide. Within that stretch it comes nearest at 1.20 eV, where ε is −13 + 28i along a, −8.3 + 22i along b and 10 + 24i along c."]}, "run_times": {"this_property": ["r²SCAN single point with independent-particle optics (11 atoms, 300 k-points, 150-point k-mesh for the optics, 141 bands, k·p interpolation between the k-points): 1.8 min on 4 vCPUs (AMD EPYC)."]}}